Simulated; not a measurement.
{"formula": "Rb2Ni2CoS4", "space_group": "Fmmm", "property": "Bader charges", "method": {"name": "r²SCAN, with Bader's analysis of the density", "program": "our DFT code", "known_error": "In our tests on over 100 crystals, our DFT code's and VASP's mean charges of an element differed by 0.01 e in the median, and by about 0.3 e at most, in perchlorates, where our DFT code's match a calculation with all the electrons."}, "notes": ["A Bader charge is not an oxidation state: in a salt it's usually smaller, and in an alloy it also counts how the atoms share the space.", "Our own script averages the atoms' charges, and gives any maximum of the density on a bond between two like atoms of a non-metal or metalloid to those atoms.", "The remaining notes are on the crystal's structure and ground state.", "r²SCAN's large moments can open a gap in a chalcogenide or pnictide of Fe, Co or Ni that is really a metal, as FeSe is, though a real gap may also be over twice as wide.", "r²SCAN can choose the wrong magnetic order, or give one to a crystal that really has none."], "caution": "The crystal's structure or ground state is in some doubt; see the notes after the results.", "structure": {"cell": {"a": 5.857, "b": 9.853, "c": 13.945}, "sites": [["Rb", "8i", 0, 0, 0.3374], ["Ni", "8e", 0.25, 0.25, 0], ["Co", "4a", 0, 0, 0], ["S", "16m", 0, 0.1687, 0.1038]], "relaxed_in": "r²SCAN", "starting_structure": "a calculated one from the Open Quantum Materials Database"}, "values": {"mean_charges_e": {"Rb": 0.82, "Ni": 0.47, "Co": 0.61, "S": -0.8}, "mean_basin_volumes_Å3": {"Rb": 27.2, "Ni": 13.8, "Co": 13.6, "S": 26.4}}, "ground_state": {"method": "r²SCAN", "program": "our DFT code", "energy_above_hull_meV_per_atom": 24, "magnetic_order": "ferromagnetic", "kind_of_order_is_decided_in_this_method": false}, "notes_on_the_results": {"notes": ["The remaining notes are on the crystal's structure and ground state.", "The magnetic order is undecided, since the lowest states are too close to rank with confidence."]}, "run_times": {"this_property": ["Our DFT code, r²SCAN single point with Bader charges (9 atoms, 192 k-points, spin-polarised): 82 s on 4 vCPUs (Intel Xeon)."]}}